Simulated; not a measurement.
{"property": "binding energies and charge levels of a defect pair", "host": "monoclinic ZrO₂", "formula": "ZrO2", "space_group": "P2_1/c", "defect": "Nb on a site of Zr next to an interstitial F", "symbol": "Nb_Zr–F_i", "method": "The defects' values and the gaps are calculated by DFT, and not measured. The main ones are the hybrid HSE06's, with PBE0's and r²SCAN's beside them where those were obtained. The program is the DFT code, a plane-wave PAW code, at 420 eV, with one mean-value k-point in each supercell. In every functional the cell is held at r²SCAN's lattice, and the host's sites and the distances between them are r²SCAN's. At each charge r²SCAN relaxed many starts in the small cell (sites, bonds made or broken, spins and random moves), and the best of those in the main cell. HSE06 then relaxed the best few at the charges that might be stable, with further starts where a carrier might settle on one atom. PBE0, whose gap is wider, relaxed HSE06's lowest states again. Charged cells have Kumagai and Oba's correction (Phys. Rev. B 89, 195205), by our own code, with the static permittivity. Band edges are the perfect crystal's in the same functional, a hybrid's from a coarse mesh plus r²SCAN's change to a fine one, and they aren't shifted to the measured gap. As a check of the size, r²SCAN's lowest structures were relaxed again in the large cell. There is no spin–orbit coupling, dispersion term or vibrational energy. Each run's spin is collinear and fixed. Open shells with no net spin were tried only on dangling bonds in a covalent crystal, or where some moments had turned over by themselves. Holes on separate anions were mostly tried only with parallel spins, so their net spin is undecided.", "known_error": "Against 60 measured levels of pairs, most of them in Si and none a deep one in an oxide, this method's HSE06 missed by 0.09 eV on average and by at most 0.42, so close levels or spins may be in the wrong order, and 14 of the 60 came out metastable or at or beyond a band's edge. Against 18 measured binding energies HSE06 missed by 0.21 eV on average and by at most 0.74, nearly always binding too strongly. Other functionals' values weren't checked against measurements. Levels in wide-gap oxides and nitrides are probably less sure, since they move with the share of exact exchange. The large cell moved about 95% of r²SCAN's levels and bindings by 0.09 eV or less, though it tends to move a layered host's further. Searching 61 defects again, with three times the random moves, found a lower state in HSE06 for 5 of them, by 0.2 to 0.5 eV, and at 7 of 183 stable charges.", "definitions": "The two parts are nearest neighbours of their kinds of site, and an interstitial lies beside its partner or on an atom beside it. A binding energy is the separate parts' energy less the pair's, so it's positive where they attract. At a fixed charge the parts share it in the cheapest way that their counted states allow, which may leave a hole (h⁺) or an electron (e⁻) to the crystal. At a given Fermi level each has its own stable charge, and electrons come and go at that level. A neutral defect is the lowest of its neutral state and its charged ones with their carriers given to the crystal, at the band's edge or self-trapped. Each charge has the lowest sites, shape and spin that were found for it, so a level may join states on unlike sites. Levels are thermodynamic. Stable charges, structures and unlabelled values are HSE06's. A level at or just beyond an edge is of a localised state, and may lie inside the real gap, above all where HSE06's is too narrow. Another functional's values are for the same charges, from its own valence band, and may lie outside its own gap. They're left out where no such state was obtained in it, or its lowest isn't counted. A state isn't counted if a carrier has over 30% of its weight spread on the far half of the atoms, so shallow, hydrogen-like levels are missing, and such a donor or acceptor shows as charged across the gap. Nor is one in which the host breaks down at an extreme charge, by joining its anions with more holes than the parts bring or by further atoms leaving their sites, though most that have a milder charge's shape do count, as do most pairs with v_O at +2. Such states weren't searched in full. A state's energy is its cell's less the perfect cell's, with its electrons exchanged at the valence band's top and no reservoir for its atoms. Its nearest atoms are in Å from its middle. An atom's moment is the spin in its share of the cell, which can be a neighbour's dangling bond's. A small v is a vacancy.", "notes_with_values_in_HSE06_unless_they_name_another_method": ["Some of these results are doubtful; see the notes after them."], "band_gap_eV": {"HSE06": 5.21, "PBE0": 5.97, "r2SCAN": 4.16}, "binding_energies": {"at_fixed_charge": [{"reaction": "Nb_Zr(+1) + F_i(+1) → Nb_Zr–F_i(+2)", "doubt": "Undecided, since in HSE06 it would move by +0.4 eV with the rearranged states that aren't counted.", "binding_eV": {"HSE06": -0.16, "PBE0": -0.17, "r2SCAN": -0.17, "r2SCAN_in_the_large_cell": -0.19}}, {"reaction": "Nb_Zr(+1) + F_i(0) → Nb_Zr–F_i(+1)", "binding_eV": {"HSE06": -0.03, "PBE0": -0.03, "r2SCAN": 0.02, "r2SCAN_in_the_large_cell": 0.02}}, {"reaction": "Nb_Zr(+1) + F_i(-1) → Nb_Zr–F_i(0)", "binding_eV": {"HSE06": 0.28, "PBE0": 0.28, "r2SCAN": 0.25, "r2SCAN_in_the_large_cell": 0.26}}, {"reaction": "Nb_Zr(0) + F_i(-1) → Nb_Zr–F_i(-1)", "binding_eV": {"HSE06": 0.1, "PBE0": 0.1, "r2SCAN": 0.11, "r2SCAN_in_the_large_cell": 0.12}}, {"reaction": "Nb_Zr(-1) + F_i(-1) → Nb_Zr–F_i(-2)", "binding_eV": {"HSE06": -0.01, "PBE0": 0.0, "r2SCAN": 0.02, "r2SCAN_in_the_large_cell": 0.01}}], "by_fermi_level_in_HSE06": [{"fermi_level": "the host's own trapped hole's", "reaction": "Nb_Zr(+1) + F_i(+1) → Nb_Zr–F_i(+2)", "binding_eV": {"HSE06": -0.16}}, {"fermi_level": "mid-gap", "reaction": "Nb_Zr(+1) + F_i(-1) → Nb_Zr–F_i(0)", "binding_eV": {"HSE06": 0.28}}, {"fermi_level": "the conduction band's bottom", "reaction": "Nb_Zr(-1) + F_i(-1) → Nb_Zr–F_i(-2)", "binding_eV": {"HSE06": -0.01}}], "between_neutral_defects_in_HSE06": {"binding_eV": {"HSE06": 2.77}, "with_their_carriers_in_the_crystal": []}}, "stable_charges_in_HSE06": [2, 1, 0, -1, -2], "charge_transition_levels": [{"transition": "(+2/+1)", "above_valence_band_eV": {"HSE06": 0.38, "PBE0": 0.76, "r2SCAN": -0.25, "r2SCAN_in_the_large_cell": -0.25}, "below_conduction_band_in_HSE06_eV": 4.83}, {"transition": "(+1/0)", "above_valence_band_eV": {"HSE06": 1.0, "PBE0": 1.38, "r2SCAN": 0.42, "r2SCAN_in_the_large_cell": 0.42}, "below_conduction_band_in_HSE06_eV": 4.21}, {"transition": "(0/-1)", "above_valence_band_eV": {"HSE06": 3.96, "PBE0": 4.34, "r2SCAN": 3.37, "r2SCAN_in_the_large_cell": 3.37}, "below_conduction_band_in_HSE06_eV": 1.24}, {"transition": "(-1/-2)", "above_valence_band_eV": {"HSE06": 4.54, "PBE0": 4.93, "r2SCAN": 3.81, "r2SCAN_in_the_large_cell": 3.83}, "below_conduction_band_in_HSE06_eV": 0.66}], "parts_alone": {"Nb_Zr": {"stable_charges_in_HSE06": [1, 0, -1], "charge_transition_levels": [{"transition": "(+1/0)", "above_valence_band_eV": {"HSE06": 3.79, "PBE0": 4.17, "r2SCAN": 3.23, "r2SCAN_in_the_large_cell": 3.22}, "below_conduction_band_in_HSE06_eV": 1.42}, {"transition": "(0/-1)", "above_valence_band_eV": {"HSE06": 4.43, "PBE0": 4.82, "r2SCAN": 3.72, "r2SCAN_in_the_large_cell": 3.72}, "below_conduction_band_in_HSE06_eV": 0.77}]}, "F_i": {"stable_charges_in_HSE06": [1, 0, -1], "charge_transition_levels": [{"transition": "(+1/0)", "above_valence_band_eV": {"HSE06": 0.52, "PBE0": 0.9, "r2SCAN": -0.06, "r2SCAN_in_the_large_cell": -0.05}, "below_conduction_band_in_HSE06_eV": 4.69}, {"transition": "(0/-1)", "above_valence_band_eV": {"HSE06": 1.3, "PBE0": 1.68, "r2SCAN": 0.65, "r2SCAN_in_the_large_cell": 0.66}, "below_conduction_band_in_HSE06_eV": 3.91}]}}, "states": [{"method": "HSE06", "charge": 2, "stable_for_fermi_levels_eV": [0.0, 0.38], "net_spin_μB": 2, "structure": "One Nb lies on a 7-fold site of Zr, with 7 O at 1.93 to 2.22 Å. One F lies between the sites, with 6 O at 2.13 to 2.69 Å and 3 Zr at 2.27 to 2.49 Å. Those two atoms are 3.42 Å apart. Its largest moments, in μB, are 0.78 on O, 0.71 on O, 0.23 on O, 0.17 on F and 0.13 on O.", "energy_eV": {"HSE06": -1174.253}, "of_which_Kumagai_Oba_correction_eV": 0.384, "nearest_atoms": ["Nb 0.91 1.23 0.76", "F -0.91 -1.23 -0.76", "O -0.37 2.51 1.42", "O 2.32 2.23 -0.19", "O 1.41 -0.24 2.04", "O 1.90 2.18 2.33", "O 0.05 1.79 -1.05", "O -0.97 0.33 0.68", "O -0.26 -0.39 -2.66", "O 1.80 -0.35 -0.50", "Zr -1.74 0.76 -1.46", "Zr -2.16 -1.55 1.15", "Zr 1.18 -1.93 -1.93", "O -3.26 -0.39 -0.47", "O 0.06 -3.51 -1.23", "O -0.43 -2.60 1.46", "O -2.87 -3.00 -0.25", "O -0.05 -0.05 -4.86"], "next_state_found": {"method": "HSE06", "higher_by_eV": {"HSE06": 0.48}, "net_spin_μB": 0, "structure": "One Nb lies on a 7-fold site of Zr, with 7 O at 1.92 to 2.21 Å. One F lies between the sites, with 1 O at 1.43 Å and 2 Zr at 2.39 to 2.65 Å. Those two atoms are 2.82 Å apart."}}, {"method": "HSE06", "charge": 1, "stable_for_fermi_levels_eV": [0.38, 1.0], "net_spin_μB": 1, "structure": "One Nb lies on a 7-fold site of Zr, with 7 O at 1.91 to 2.33 Å. One F lies between the sites, with 5 O at 2.11 to 2.56 Å and 3 Zr at 2.25 to 2.44 Å. Those two atoms are 3.61 Å apart. Its largest moments, in μB, are 0.73 on O.", "energy_eV": {"HSE06": -1173.873}, "of_which_Kumagai_Oba_correction_eV": 0.121, "nearest_atoms": ["Nb 0.88 1.29 0.90", "F -0.88 -1.29 -0.90", "O -0.78 0.37 0.78", "O -0.18 2.77 1.53", "O 1.55 -0.18 2.17", "O 0.17 1.89 -0.94", "O 2.42 2.31 -0.08", "O -0.08 -0.26 -2.56", "O 2.01 2.25 2.47", "Zr -1.56 0.81 -1.30", "O 1.95 -0.32 -0.39", "Zr -1.95 -1.40 1.22", "Zr 1.32 -1.85 -1.80", "O 0.26 -3.49 -1.12", "O -3.13 -0.30 -0.35", "O -2.71 -2.91 -0.13", "O -0.25 -2.49 1.54", "O -2.22 -2.96 -2.78", "O -2.65 -0.31 -2.98"], "next_state_found": {"method": "HSE06", "higher_by_eV": {"HSE06": 0.11}, "net_spin_μB": 1, "structure": "One F lies between the sites, with 5 O at 2.10 to 2.59 Å and 3 Zr at 2.26 to 2.40 Å. One Nb lies on a 7-fold site of Zr, with 7 O at 1.91 to 2.26 Å. Those two atoms are 3.15 Å apart. Its largest moments, in μB, are 0.73 on O."}}, {"method": "HSE06", "charge": 0, "stable_for_fermi_levels_eV": [1.0, 3.96], "net_spin_μB": 0, "structure": "One F lies between the sites, with 4 Zr at 2.13 to 2.78 Å and 7 O at 2.30 to 2.74 Å. One Nb lies on a 7-fold site of Zr, with 7 O at 1.90 to 2.34 Å. Those two atoms are 4.27 Å apart.", "energy_eV": {"HSE06": -1172.878}, "of_which_Kumagai_Oba_correction_eV": 0, "nearest_atoms": ["F -1.52 -1.24 0.83", "Nb 1.52 1.24 -0.83", "O 2.65 -0.13 -1.51", "O 3.09 2.37 -0.49", "O 0.07 0.27 0.07", "O 0.83 2.68 -2.11", "O 2.23 0.61 1.04", "Zr -0.81 -1.34 -1.18", "O 0.37 0.23 -2.44", "Zr -1.28 -3.43 1.37", "O -2.68 -2.36 2.47", "O 0.37 2.83 0.43", "O -1.89 -3.05 -0.65", "O 0.49 -2.44 0.40", "O -3.03 0.71 1.17", "O -0.53 0.24 2.80", "Zr 1.00 -0.91 1.80", "O -2.50 -0.21 -1.51", "Zr -4.08 -0.92 1.87", "O -0.12 -2.41 3.04"], "next_state_found": {"method": "HSE06", "higher_by_eV": {"HSE06": 0.06}, "net_spin_μB": 0, "structure": "One F lies between the sites, with 3 Zr at 2.16 to 2.39 Å and 6 O at 2.26 to 2.59 Å. One Nb lies on a 7-fold site of Zr, with 7 O at 1.91 to 2.42 Å. Those two atoms are 3.43 Å apart."}}, {"method": "HSE06", "charge": -1, "stable_for_fermi_levels_eV": [3.96, 4.54], "net_spin_μB": 1, "structure": "One F lies between the sites, with 3 Zr at 2.19 to 2.40 Å and 6 O at 2.29 to 2.64 Å. One Nb lies on a 7-fold site of Zr, with 7 O at 1.97 to 2.39 Å. Those two atoms are 3.31 Å apart. Its largest moments, in μB, are 0.76 on Nb.", "energy_eV": {"HSE06": -1168.913}, "of_which_Kumagai_Oba_correction_eV": 0.015, "nearest_atoms": ["F -0.08 0.06 -1.65", "Nb 0.08 -0.06 1.65", "O -1.44 1.15 1.28", "O -1.11 -1.39 2.54", "O 1.61 -1.05 0.64", "O -0.93 -1.10 0.13", "Zr 0.93 0.01 -3.59", "O 0.78 1.50 3.02", "O 1.28 -1.05 3.25", "Zr 0.47 -2.09 -1.04", "O -0.08 -1.75 -3.13", "O 1.24 1.59 0.37", "Zr -2.20 0.41 -0.59", "O -1.28 2.13 -1.25", "O 1.75 1.56 -2.27", "O 2.17 -1.06 -1.99", "O -0.75 1.15 -3.96"], "next_state_found": {"method": "HSE06", "higher_by_eV": {"HSE06": 0.04}, "net_spin_μB": 1, "structure": "One F lies between the sites, with 2 Zr at 2.15 to 2.26 Å, 6 O at 2.28 to 2.66 Å and 1 Nb at 2.55 Å. One Nb lies on a 7-fold site of Zr, with 7 O at 2.02 to 2.36 Å and 1 F at 2.55 Å. Those two atoms are 2.55 Å apart. Its largest moments, in μB, are 0.78 on Nb."}}, {"method": "HSE06", "charge": -2, "stable_for_fermi_levels_eV": [4.54, 5.21], "net_spin_μB": 2, "structure": "One F lies between the sites, with 3 Zr at 2.20 to 2.40 Å and 7 O at 2.30 to 2.84 Å. One Nb lies on a 7-fold site of Zr, with 7 O at 2.07 to 2.35 Å. Those two atoms are 3.28 Å apart. Its largest moments, in μB, are 1.44 on Nb.", "energy_eV": {"HSE06": -1164.37}, "of_which_Kumagai_Oba_correction_eV": 0.178, "nearest_atoms": ["F -0.10 0.05 -1.64", "Nb 0.10 -0.05 1.64", "O -1.57 1.11 1.26", "O -1.19 -1.42 2.56", "O 1.68 -1.09 0.55", "O -0.98 -1.17 0.11", "Zr 0.89 -0.01 -3.60", "O 0.76 1.51 3.06", "O 1.27 -1.09 3.27", "Zr 0.42 -2.10 -1.04", "O -0.14 -1.76 -3.13", "O 1.20 1.59 0.36", "Zr -2.23 0.38 -0.57", "O -1.32 2.12 -1.26", "O 1.70 1.55 -2.29", "O 2.13 -1.07 -2.04", "O -0.80 1.13 -3.96"], "next_state_found": {"method": "HSE06", "higher_by_eV": {"HSE06": 0.13}, "net_spin_μB": 2, "structure": "One F lies between the sites, with 3 Zr at 2.15 to 2.51 Å and 6 O at 2.27 to 2.63 Å. One Nb lies on a 7-fold site of Zr, with 7 O at 2.12 to 2.29 Å. Those two atoms are 3.58 Å apart. Its largest moments, in μB, are 1.44 on Nb."}}, {"method": "HSE06", "charge": -4, "stable_for_fermi_levels_eV": null, "net_spin_μB": 0, "structure": "One F lies between the sites, with 3 Zr at 2.26 to 2.31 Å and 7 O at 2.33 to 2.80 Å. One Nb lies 0.35 Å from a 7-fold site of Zr, with 7 O at 2.10 to 2.51 Å. Those two atoms are 3.47 Å apart. Of the host's other atoms, these have drawn together: Zr–O from 3.75 to 2.82 Å.", "energy_eV": {"HSE06": -1152.998}, "of_which_Kumagai_Oba_correction_eV": 0.853}], "search": {"charges_tried": [-4, -3, -2, -1, 0, 1, 2, 3], "r2SCAN_relaxations_in_the_small_cell": 528, "r2SCAN_relaxations_in_the_main_cell": 63, "HSE06_relaxations": 34}, "host_crystal": {"lattice": "relaxed in r²SCAN", "primitive_cell_Å": ["5.1540 0.0000 -0.0098", "0.0000 5.2256 0.0000", "-0.8618 0.0000 5.2606"], "atoms_Å": ["Zr 0.9036 0.2201 1.5249", "Zr 3.3885 5.0055 3.7259", "Zr 3.8195 2.8328 1.0956", "Zr 0.4727 2.3927 4.1552", "O -0.1904 3.8812 2.7459", "O 4.4826 1.3444 2.5049", "O 4.0516 1.2684 5.1352", "O 0.2405 3.9572 0.1156", "O 1.6574 0.8734 3.4432", "O 2.6348 4.3522 1.8076", "O 2.2039 3.4861 4.4379", "O 2.0883 1.7394 0.8129"], "static_permittivity_in_r2SCAN_xx_yy_zz": [22.5, 21.0, 16.8], "supercells": {"small": {"atoms": 72, "nearest_image_Å": 9.6}, "main": {"atoms": 144, "nearest_image_Å": 12.5, "matrix": [[-1, -2, -1], [1, -2, 1], [-2, 1, 1]], "k_point": [0.23, -0.23, 0.208]}, "large": {"atoms": 288, "nearest_image_Å": 16}}}, "notes_on_the_results": {"notes_with_values_in_HSE06_unless_they_name_another_method": ["Nb_Zr–F_i(+2) is metastable: in r²SCAN the same atoms are 1.42 eV lower as another defect, which isn't counted and wasn't itself searched. There: One Nb lies on a 7-fold site of Zr, with 6 O at 1.91 to 2.22 Å and 1 F at 2.15 Å. One F lies on a 3-fold site of O, with 1 Nb at 2.15 Å, 2 Zr at 2.27 to 2.29 Å and 8 O at 2.43 to 2.88 Å. One O lies 0.79 Å from a 3-fold site of O, with 1 O at 1.47 Å and 3 Zr at 2.21 to 2.45 Å.", "Nb_Zr–F_i(+2) was, in r²SCAN, 1.58 eV lower with its parts further apart, which isn't counted.", "In r²SCAN, at some Fermi levels, the atoms of Nb_Zr–F_i are lower as another defect of charge +2, which isn't counted. There: One Nb lies on a 7-fold site of Zr, with 6 O at 1.91 to 2.22 Å and 1 F at 2.15 Å. One F lies on a 3-fold site of O, with 1 Nb at 2.15 Å, 2 Zr at 2.27 to 2.29 Å and 8 O at 2.43 to 2.88 Å. One O lies 0.79 Å from a 3-fold site of O, with 1 O at 1.47 Å and 3 Zr at 2.21 to 2.45 Å.", "Nb_Zr–F_i(+2) has a state in which atoms of the host have joined or left their sites to take the further holes, which isn't counted. It would lie under the less positive charges for a Fermi level below 1.08 eV. The state that is given lies 0.78 eV above it.", "Nb_Zr–F_i(+3) has a state in which atoms of the host have joined or left their sites to take the further holes, which isn't counted. It would lie under the less positive charges for a Fermi level below 0.88 eV.", "Nb_Zr(+3) has a state in which atoms of the host have joined or left their sites to take the further holes, which isn't counted. It would lie under the less positive charges for a Fermi level below 0.44 eV.", "F_i(+1) is metastable: in r²SCAN the same atoms are 1.61 eV lower as another defect, which isn't counted and wasn't itself searched. There: One F lies on a 3-fold site of O, with 3 Zr at 2.17 to 2.27 Å and 5 O at 2.39 to 2.73 Å. One O lies 0.77 Å from a 3-fold site of O, with 1 O at 1.47 Å and 3 Zr at 2.17 to 2.36 Å. Those two atoms are 2.39 Å apart.", "F_i(+1) is metastable: in HSE06 the same atoms are 0.39 eV lower as another defect, which isn't counted and wasn't itself searched. There: One O lies between the sites, with 3 O at 2.06 to 2.31 Å, 3 Zr at 2.28 to 2.73 Å and 1 F at 2.39 Å. One F lies on a 3-fold site of O, with 3 Zr at 2.18 to 2.28 Å and 5 O at 2.39 to 2.70 Å. Those two atoms are 2.39 Å apart. Its largest moments, in μB, are 1.18 on O, 0.43 on O, 0.29 on O and 0.10 on O.", "F_i(0) has more of the host's atoms off their sites than at -1, so its further carriers may be held by the rearranged host as much as by the defect.", "In r²SCAN, at some Fermi levels, the atoms of F_i are lower as another defect of charge +1, which isn't counted. There: One F lies on a 3-fold site of O, with 3 Zr at 2.17 to 2.27 Å and 5 O at 2.39 to 2.73 Å. One O lies 0.77 Å from a 3-fold site of O, with 1 O at 1.47 Å and 3 Zr at 2.17 to 2.36 Å. Those two atoms are 2.39 Å apart.", "In HSE06 the host traps a hole by itself, 0.17 eV from the band's edge, so a further one that a defect holds no more than 0.05 eV deeper isn't counted."]}, "run_times": ["search of many r²SCAN relaxations, four at a time, in the small cell, 12 runs (72 to 73 atoms): 724 to 2,165 s each on 16 vCPUs (AMD EPYC).", "r²SCAN relaxation, in the main cell, 64 runs: 39 to 332 s each on 8 vCPUs (AMD EPYC, Intel Xeon).", "HSE06 band edges, in the primitive cell (12 atoms): 15 s on 32 vCPUs (AMD EPYC).", "r²SCAN band edges, in the primitive cell, 2 runs (12 atoms): 4 to 33 s each on 32 vCPUs (AMD EPYC).", "HSE06 relaxation, in the main cell, 35 runs: 6 to 28 s each on one H100.", "r²SCAN relaxation, in the large cell, 6 runs: 4 to 10 s each on one H100.", "PBE0 relaxation, in the main cell, 6 runs: 6 to 12 s each on one H100.", "PBE0 band edges, in the primitive cell (12 atoms): 13 s on 32 vCPUs (AMD EPYC)."]}